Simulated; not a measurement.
{"formula": "Ca2N", "space_group": "R-3m", "property": "relaxed structure and ground state", "method": {"name": "revPBE+D3", "program": "dft", "in_general": "The crystal is relaxed with density functional theory in a plane-wave PAW code, using revPBE+D3, with spin. That is revPBE, a GGA functional, with the D3(BJ) correction for dispersion forces. DFT starts from a learned potential's guess (PET-MAD or PET-OMat) where that lies near the starting structure, and from the starting structure too where the guess goes far. A few collinear magnetic orders are tried wherever a moment survives, and the relaxation keeps the starting symmetry unless such an order lowers it. All this is at 0 K, for perfectly ordered crystals, without zero-point energy, spin–orbit coupling or a Hubbard U."}, "values": {"volume_Å3_per_atom": 22.7, "density_g_per_cm3": 2.3, "formation_energy_eV_per_atom": -0.809, "band_gap_eV": 0.0, "magnetic_order": "none"}, "structure": {"cell": {"a": 3.558, "c": 18.641}, "sites": [["Ca", "6c", 0, 0, 0.2658], ["N", "3a", 0, 0, 0]], "relaxed_in": "revPBE+D3", "starting_structure": "a measured one from the Crystallography Open Database", "before_relaxation": {"space_group": "R-3m", "cell": {"a": 3.627, "c": 18.972}, "sites": [["Ca", "6c", 0, 0, 0.2663], ["N", "3a", 0, 0, 0]]}}, "measured": ["Measured at 298 K: a = 3.627 Å and c = 18.972 Å (Baker et al., Acta Crystallographica E, 2001; COD 2200084). The relaxed volume is 5.5% smaller. In the measured cell, the relaxed fractional coordinates put every atom within 0.01 Å of its measured place."], "notes_on_the_results": {"notes": ["Relaxed Ca₂N: space group R-3m, 3 atoms in the primitive cell, 22.70 Å³ per atom, 2.30 g/cm³", "Neighbours: Ca has 3 N at 2.41 Å [CaN₃, with angles of 95°]. N has 6 Ca at 2.41 Å [NCa₆ octahedron, angles 85 to 95°]. The shortest Ca–Ca distance is 3.25 Å.", "The strongest bonds, judged by their lengths, form layers, and the shortest contact between those is Ca–Ca at 4.23 Å.", "Formation energy: −0.809 eV per atom, from fcc Ca (space group Fm-3m) and N₂ molecules.", "Magnetism: no moments survive from a start with parallel spins. The first, coarse run had moments, which died in the relaxation.", "Band gap (revPBE+D3): none, so it is a metal. The density of states at the Fermi level, averaged over about 0.1 eV, is 0.32 per eV per atom."]}, "run_times": {"this_calculation": ["revPBE+D3 single point, 3 runs (3 atoms): from 3 s (500 k-points, spin-polarised, light settings) to 5 s (196 k-points, spin-polarised) on 4 vCPUs, summing to 11 s.", "revPBE+D3 relaxation (3 atoms, 578 k-points, spin-polarised, 6 steps): 10 s on 4 vCPUs (Intel Xeon).", "revPBE+D3 relaxation (3 atoms, 4,000 k-points, 5 steps): 11 s on 16 vCPUs (AMD EPYC).", "revPBE+D3 single point with band energies (3 atoms, 784 k-points, bands at 300 k-points): 5 s on 4 vCPUs (AMD EPYC).", "s-dftd3, D3 dispersion energies at several volumes (3 atoms): 1 s on 4 vCPUs (AMD EPYC).", "Together these used 4.7 vCPU-minutes."]}}